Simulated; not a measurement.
{"step": "MoH2Cp2* → MoHCp2* + H*", "abbreviations": {"Cp": "cyclopentadienyl, C5H5"}, "face": "hexagonal MoSi₂(10-11)", "about": "Part of a network of reactions for the thermal atomic layer deposition of MoSi2 on itself. The slab was cut from the crystal at rev-vdW-DF2's lattice (a = 4.612, c = 6.600 Å), and is 6.8 Å thick, with its lowest 45% of atoms held and Si outermost. In rev-vdW-DF2 it had the lowest surface energy, by only 0.7%, of 24 endings of 6 low-index faces that aren't polar, each in its smallest cell, at chemical potentials midway between those of the film's equilibria with its two neighbouring solids. In rev-vdW-DF2's tests of this slab with Cl, CO and an adatom, a finer k-mesh than the energies' moved an energy of adsorption by up to 0.02 eV (1.5%), a wider cell (where the site was the same) by 0.02 eV (1.3%), and more held layers by 0.03 eV (2.0%), where the percentages are of those energies' mean size. The solid MoSi2 of a cycle's reactions is the usual form, against which this one's static energy is +0.028 eV an atom in rev-vdW-DF2. The film is taken to be this form of the crystal, though it may grow in another, or be amorphous.", "method": "Plane-wave PAW DFT in our DFT code. rev-vdW-DF2 made the structures and vibrations, from starts that learned potentials proposed, and r²SCAN+rVV10, optB88-vdW and RPBE are single points on those structures. optB88-vdW is close kin to rev-vdW-DF2, so their agreement shows little, and RPBE has no dispersion, so it binds large fragments too weakly. A star marks what is adsorbed. Each fragment is alone in its cell on a clean face, where a film that grows is crowded and rough. Energies are electronic, with no zero-point energy unless they say so. The slab is Mo30Si70, with its lowest 45 atoms held, in a cell of 1.78 nm² by 25 Å, with a dipole correction. Its k-mesh is 2×2 shifted for structures and 2×2 shifted for energies, which are extrapolated from a Gaussian smearing of 0.2 eV. Each energy had a search for lower electronic states. rev-vdW-DF2's also tested for a magnet, and the other methods have spin only where it found one. Wavenumbers are with the slab held still, so by the reduced mass the stretch of a bond to one of its atoms is too low, by up to about half where that atom is much the lighter. Reactants and products are each at their lowest found, and apart, from runs that aren't among those timed here. For a metal complex that any cycle doses, a whole silane, H2, O2, O3 and N2O, that is only among the forms in which it lands from the gas. Free molecules and solids were relaxed in rev-vdW-DF2 too, in cells and meshes of their own, and each method has one cutoff for them and the slab. Atoms count as bonded within 1.22 times the sum of their covalent radii plus 0.1 Å, and hollows of different stacking aren't told apart.", "search": "The learned potential PET-MAD began 18 scans and 40 guesses with the bonds half made, and refined the lowest, which it also tried at 24 other places. Another learned potential climbed from 32 copies of the lowest tops. DFT tried 3 of the lowest paths, and a lower one may exist. Moves between sites and conformers are taken to be faster than the step. One calculator jumped between all these structures, which is the likely cause of any warning on its trajectory's energy.", "known_errors": ["Against 15 barriers of small molecules on Ru, Rh, Ir and NiAl, derived from measurements (three are those of functionals that match molecular beams, one of them RPBE), the mean absolute error was 0.41 eV (46% of the mean size) in rev-vdW-DF2, 0.50 (55%) in r²SCAN+rVV10, 0.35 (39%) in optB88-vdW and 0.16 (18%) in RPBE. On average rev-vdW-DF2 put the 7 from the gas 0.56 eV (77%) too low, the 5 splittings on the surface 0.29 eV (31%) too low and the 3 recombinations 0.28 eV (22%) too high. In rev-vdW-DF2, 29 differences between them of over 0.2 eV (0.87 on average) were 58% off, and 86% had the right sign. So rev-vdW-DF2 missed our pass mark (0.2 eV and 25%, with differences under 50% off and 85% right in sign). RPBE met it. Trends between faces are barely tested. No measured case had a halogen, a precursor or a large ligand, or was on Mo or a silicide.", "In all 26 whole reactions that were checked against tabulated enthalpies (of metal halides, carbonyls and RuO₄), all four methods put the way from the gaseous precursor to the film too far uphill, by a mean 1.6 to 1.9 eV a molecule (47% to 57% of the mean size). Their spread doesn't show this error, and how it's shared among the steps is unknown.", "A random 162 steps were searched again on PET-MAD alone, about three times as hard and from another seed. In rev-vdW-DF2 its top was over 0.1 eV lower (about 14% of a typical barrier) in 24, and that much higher in 11. Only 10 of the lower ones were converged saddles that lead to the products, and those were at most 0.5 eV lower.", "As a test of the program alone, VASP made r²SCAN+rVV10 single points on the same structures for 1099 steps of smaller fragments without spin. Its barriers differed from our DFT code's by a mean 0.004 eV (0.6% of their mean size), and by at most 0.03."], "outcome": "The top is a saddle that was converged on DFT's forces, with a negative curvature along its mode. DFT relaxations from its two sides gave the structures before and after it. Those could stop at 0.05 eV/Å, so either may be a shelf and no true minimum.", "top_above_the_reactants_eV": {"rev-vdW-DF2": 0.22, "r²SCAN+rVV10": 0.14, "optB88-vdW": 0.3, "RPBE": 0.3, "range": "0.16 eV, 67% of their mean size (0.16 eV without RPBE)"}, "top_above_the_free_molecule_eV": {"rev-vdW-DF2": -1.02, "r²SCAN+rVV10": -1.19, "optB88-vdW": -1.04, "RPBE": 0.33, "range": "1.52 eV, 170% of their mean size (0.17 eV without RPBE)", "signs": "differ, but only by RPBE's"}, "reaction_energy_eV": {"rev-vdW-DF2": -1.12, "r²SCAN+rVV10": -1.46, "optB88-vdW": -0.89, "RPBE": -0.28, "range": "1.18 eV, 126% of their mean size (0.57 eV without RPBE)", "signs": "agree"}, "rates": {"about": "By transition-state theory, at kT/h over the highest in free energy of the top and the two sides, with no tunnelling, diffusion or count of equivalent paths. Where two fragments meet, a constant is per site, and is to be multiplied by both coverages. The adsorbate's atoms vibrate harmonically on a rigid slab, with imaginary modes and those under 50 cm⁻¹ raised to that, which understates the entropy of what is loosely bound.", "°C": [200, 300, 400], "forward": {"rev-vdW-DF2_zero_point_change_to_the_top_eV": -0.03, "rev-vdW-DF2_prefactor_over_the_top_at_300_°C_per_s": "1.8e+12", "log10_rate_constant_per_s": {"rev-vdW-DF2": [10.2, 10.6, 10.9], "r²SCAN+rVV10": [11.0, 11.3, 11.4], "optB88-vdW": [9.3, 9.8, 10.2], "RPBE": [9.3, 9.8, 10.2], "range": [1.7, 1.5, 1.2], "range_without_RPBE": [1.7, 1.5, 1.2]}}, "backward": {"rev-vdW-DF2_zero_point_change_to_the_top_eV": 0.0, "rev-vdW-DF2_prefactor_over_the_top_at_300_°C_per_s": "1.4e+14", "log10_rate_constant_per_s": {"rev-vdW-DF2": [-0.2, 2.4, 4.2], "r²SCAN+rVV10": [-3.0, 0.1, 2.2], "optB88-vdW": [1.3, 3.6, 5.2], "RPBE": [7.9, 9.0, 9.8], "range": [10.9, 8.9, 7.6], "range_without_RPBE": [4.3, 3.5, 3.0]}}, "from_the_gas": {"about": "Of an ideal gas that is trapped at every collision, and then either leaves or takes this step, on 15 sites a nm².", "collisions_per_site_and_s_at_10_Pa": [5300.0, 4900.0, 4500.0], "log10_chance_per_collision": {"rev-vdW-DF2": [0.0, 0.0, 0.0], "r²SCAN+rVV10": [0.0, 0.0, 0.0], "optB88-vdW": [0.0, 0.0, 0.0], "RPBE": [-8.7, -7.9, -7.4], "range": [8.7, 7.9, 7.4], "range_without_RPBE": [0.0, 0.0, 0.0]}}}, "in_rev-vdW-DF2": {"apart": {"MoH2Cp2*": "H to 1 Si", "MoHCp2*": "Mo to 1 Mo and 4 Si; C to 1 Mo; C to 1 Mo and 1 Si; C to 1 Si; H to 1 Si", "H*": "H to 1 Mo and 1 Si"}, "along_the_path": {"before": {"eV_against_the_top_on_the_structures_mesh": -0.07, "parting_Mo1–H23_Å": 1.8, "bonded": "Mo to 1 Si"}, "top": {"eV_against_the_top_on_the_structures_mesh": 0.0, "parting_Mo1–H23_Å": 2.25, "bonded": "Mo to 1 Si; H to 1 Si"}, "after": {"eV_against_the_top_on_the_structures_mesh": -0.18, "parting_Mo1–H23_Å": 3.24, "bonded": "Mo to 1 Si; H to 1 Si"}}, "at_the_top": {"bonds_to_the_slab_Å": {"Mo1–Si(s)": [2.73], "H23–Si(s)": [1.64]}, "own_bonds_Å": {"Mo1–C2": 2.27, "Mo1–C4": 2.29, "C2–C4": 1.43, "Mo1–C6": 2.34, "C4–C6": 1.43, "Mo1–C8": 2.37, "C6–C8": 1.42, "Mo1–C10": 2.32, "C2–C10": 1.43, "C8–C10": 1.43, "Mo1–C12": 2.34, "Mo1–C14": 2.32, "C12–C14": 1.43, "Mo1–C16": 2.31, "C14–C16": 1.42, "Mo1–C18": 2.3, "C16–C18": 1.43, "Mo1–C20": 2.35, "C12–C20": 1.41, "C18–C20": 1.43, "Mo1–H22": 1.69}, "bader_charge_e": 0.07, "bader_charges_e": {"Mo1": 1.19, "C2": -0.13, "C4": -0.13, "C6": -0.13, "C8": -0.12, "C10": -0.11, "C12": -0.12, "C14": -0.12, "C16": -0.11, "C18": -0.14, "C20": -0.12}, "work_function_eV": {"clean": 5.08, "with_it": 3.53}, "largest_move_of_a_slab_atom_Å": 0.27, "wavenumbers_cm-1": "95i 41 55 64 80 89 99 108 186 269 299 324 341 371 384 396 537 576 582 589 592 685 779 800 808 813 819 823 827 827 834 847 860 897 901 908 918 986 989 1008 1015 1048 1051 1052 1057 1111 1115 1162 1242 1246 1349 1352 1363 1367 1403 1406 1413 1425 1875 3094 3110 3125 3125 3135 3139 3147 3148 3156 3162", "structure_Å": "Mo1 0.00 0.00 2.77; C2 1.07 -1.54 4.06; H3 0.51 -2.29 4.62; C4 1.47 -0.25 4.51; H5 1.26 0.18 5.49; C6 2.20 0.40 3.47; H7 2.63 1.39 3.49; C8 2.28 -0.51 2.38; H9 2.79 -0.31 1.45; C10 1.58 -1.70 2.73; H11 1.46 -2.58 2.10; C12 -0.89 1.81 3.96; H13 -0.24 2.55 4.42; C14 -1.35 0.60 4.57; H15 -1.13 0.27 5.58; C16 -2.14 -0.11 3.63; H17 -2.66 -1.05 3.78; C18 -2.17 0.68 2.43; H19 -2.73 0.42 1.53; C20 -1.41 1.87 2.64; H21 -1.25 2.66 1.92; H22 -0.68 -1.39 2.09; H23 0.89 1.53 1.39; Si(s) -0.26 -0.30 0.07; Si(s) 1.44 2.08 -0.05"}}, "notes": ["MoH2Cp2* is taken as it lands from the gas, with no full bond from its Mo to the slab. A form with one may be much lower, and may be the one in which it lands on another face.", "Whatever has over nine atoms other than H is in a wider cell than the rest. Each energy is taken against its own cell's clean slab."], "doubts": ["Some of these results are doubtful; see the notes after them."], "notes_on_the_results": {"doubts": ["MoHCp2* moves an atom of the slab by 0.9 Å, so it doesn't simply lie on the face as that was cut."]}, "run_times": ["a search for a fragment's poses with the learned potential PET-MAD (123 atoms): 1,763 s on 16 vCPUs (AMD EPYC).", "a search for a step's saddles with the learned potential PET-MAD (123 atoms): 2,716 s on 16 vCPUs (Intel Xeon).", "rev-vdW-DF2 search for a saddle and its ends in our DFT code, with the learned potential PET-MAD choosing the steps, 2 runs (123 atoms): 344 to 2,460 s each on 16 vCPUs (AMD EPYC).", "rev-vdW-DF2 relaxation of a slab in our DFT code (100 atoms): 159 s on 16 vCPUs (Intel Xeon).", "rev-vdW-DF2 single point on a slab in our DFT code, with a search for lower electronic states, 3 runs (100 to 123 atoms): 22 to 269 s each on 16 vCPUs (AMD EPYC, Intel Xeon).", "r²SCAN+rVV10 single point on a slab in our DFT code, with a search for lower electronic states, 2 runs (100 to 123 atoms): 117 to 456 s each on 16 vCPUs (AMD EPYC, Intel Xeon).", "optB88-vdW single point on a slab in our DFT code, with a search for lower electronic states, 2 runs (100 to 123 atoms): 34 to 41 s each on 16 vCPUs (AMD EPYC).", "RPBE single point on a slab in our DFT code, with a search for lower electronic states, 2 runs (100 to 123 atoms): 27 to 53 s each on 16 vCPUs (AMD EPYC).", "searches for saddles and their ends with a learned potential, and not DFT (123 atoms): 25 s on one shared H100.", "rev-vdW-DF2 force constants of an adsorbate by finite differences in our DFT code, 4 runs (123 atoms): 756 to 2,436 s each on 16 vCPUs (AMD EPYC, Intel Xeon)."]}